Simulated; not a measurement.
{"formula": "Ba5Au2In", "space_group": "I4/mcm", "property": "surface energy and work function", "of": {"face": "(0 0 1)", "terminations": ["In, with 2 Ba at 1.78 Å beneath it as cut", "2 Ba, with BaAu2 at 2.22 Å beneath it as cut"]}, "method": {"name": "r²SCAN on a slab", "program": "dft", "known_error": "In our r²SCAN tests on four faces of Fe and Ni, work functions were 0.25 to 1.0 eV too low, and Fe's mean surface energy matched measurement; other magnets' are untested."}, "notes": ["The slab was started in the crystal's magnetic order, and no other was tried at the face.", "The surface stress is rough: in our test on one face of a metal, it went from 0.8 to 1.9 N/m with the mesh and the thickness.", "The cut breaks 12.4 Ba–In (3.79 to 4.00 Å) and 5.0 Ba–Ba (4.11 Å) bonds per nm², for the two new faces together.", "The slab's two sides differ, so its energy and stress are their means, and any pair of numbers is in the order of the terminations.", "The slab is bare and stoichiometric. A learned potential (PET-OMat) chose its cut and starting positions, from which r²SCAN relaxed it, with its middle held. A reconstruction may have been missed, and no other thickness was tried.", "The values leave out spin–orbit coupling."], "caution": "The crystal's structure or ground state is in some doubt; see the notes after the results.", "structure": {"cell": {"a": 8.989, "c": 16.004}, "sites": [["Ba", "4c", 0, 0, 0], ["Ba", "16l", 0.1694, 0.6694, 0.1386], ["Au", "8h", 0.3776, 0.8776, 0], ["In", "4a", 0, 0, 0.25]], "relaxed_in": "r²SCAN", "starting_structure": "a calculated one from the Alexandria database", "slab": {"atoms": 32, "thickness_A": 16.0, "surface_cell": {"a": 8.99, "b": 8.99, "gamma": 90.0}}}, "values": {"mean_surface_energy_J_per_m2": 0.47, "work_function_eV": [3.48, 2.43], "mean_tensile_surface_stress_averaged_over_directions_N_per_m": -0.1, "outer_atoms_move_out_from_slab_middle_A": [{"In": -0.47}, {"Ba": -0.07}]}, "ground_state": {"method": "r²SCAN", "program": "dft", "energy_above_hull_meV_per_atom": 1, "magnetic_order": "ferromagnetic", "kind_of_order_is_decided_in_this_method": false}, "notes_on_the_results": {"notes": ["Another cut of this face gives 0.46 J/m².", "The remaining notes are on the crystal's structure and ground state.", "The magnetic order is undecided, since no order with opposed spins was tried. DFT often gives a metal weak moments that the real one lacks, so this one's may not be real."]}, "run_times": {"this_property": ["The learned potential PET-OMat, first guess at the structure, which DFT may not use (16 atoms): 11 s on 4 vCPUs (Intel Xeon).", "The learned potential PET-OMat, screening and relaxations of candidate slabs, 4 runs (at most 96 atoms): from 32 s (1 face) to 3.2 min (13 faces) on 16 vCPUs, summing to 6.1 min.", "r²SCAN relaxation in a fixed cell, 4 runs (spin-polarised, cell with vacuum): from 1.9 min (32 atoms, 25 k-points, 5 steps) to 17 min (64 atoms, 10 k-points, 8 steps) on 16 vCPUs (AMD EPYC), summing to 36 min.", "r²SCAN single point, 7 runs (spin-polarised): from 2.1 min (32 atoms, 49 k-points, cell with vacuum) to 9.2 min (16 atoms, 462 k-points) on 16 vCPUs, summing to 35 min.", "Together these used 20 vCPU-hours.", "These runs were for 4 cuts of its faces together."]}}